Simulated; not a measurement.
{"formula": "LaTaO4", "space_group": "P2_1/c", "property": "point defect", "of": {"defect": "Ta vacancy"}, "method": {"name": "r²SCAN supercell at one k-point, searched from several starting structures in PBEsol, corrected for its size, and set against HSE06's band edges", "program": "VASP 6.6.1, with our DFT code for the band edges and the permittivity, and pydefect 0.10.1 for the correction", "known_error": "This sort of defect wasn't checked systematically, but donors' levels deeper than 0.1 eV were 0.4 eV from measured ones on average, and anion vacancies' 0.6 eV; formation energies were 0.5 eV off for Schottky and Frenkel pairs, nearly all in halides, and a like calculation of neutral oxygen vacancies was 0.8 eV off."}, "notes": ["Charges from +3 to −5 were calculated, in a supercell of 48 atoms whose images lie 9.5 Å apart. There, at one mean-value k-point, away from Γ, VASP relaxed 89 defect structures with PBEsol, and then, with r²SCAN, the best at each charge that the defect held. A relaxation stops, often at its first step in the second functional, once it is predicted to gain under 4 meV more in the first or 8 meV in the second, and that gain is counted. One that runs out of steps may have up to 50 meV left. The size correction (after Kumagai and Oba) uses a static permittivity of 28 to 120 by axis.", "The remaining notes are on the crystal's structure and ground state.", "In a wide-gap oxide of Ti, V, Nb, Ta, Mo or W, the gap in r²SCAN is typically 0 to 15% below the measured edge of absorption, by our tests."], "caution": "Some of these results are doubtful; see the notes after them.", "structure": {"cell": {"a": 7.67, "b": 5.576, "c": 7.822, "beta": 101.4}, "sites": [["La", "4e", 0.1552, 0.2275, 0.4027], ["Ta", "4e", 0.3329, 0.7344, 0.197], ["O", "4e", 0.1183, 0.5171, 0.1686], ["O", "4e", 0.1649, -0.01, 0.1368], ["O", "4e", 0.332, 0.6662, 0.9479], ["O", "4e", 0.4474, 0.083, 0.7894]], "relaxed_in": "r²SCAN", "starting_structure": "a measured one from the Crystallography Open Database"}, "values": {"host_band_gap_eV": 5.03, "stable_charges": [3, 0, -1, -3, -5], "further_charges_may_be_stable": true, "transition_levels": [{"charges": "+3/0", "above_valence_band_eV": 1.38, "below_conduction_band_eV": 3.64}, {"charges": "0/-1", "above_valence_band_eV": 1.75, "below_conduction_band_eV": 3.28}, {"charges": "-1/-3", "above_valence_band_eV": 2.11, "below_conduction_band_eV": 2.92}, {"charges": "-3/-5", "above_valence_band_eV": 2.23, "below_conduction_band_eV": 2.79}], "formation_energy_with_fermi_level_at_valence_band_top_eV": {"+3": null, "+2": 3.45, "+1": 5.21, "0": 6.2, "-1": 7.95, "-2": 10.25, "-3": 12.16, "-5": 16.62}, "formation_energy_with_fermi_level_in_mid_gap_eV": 4.06, "growth_for_these_energies": {"favours_the_defect": "most", "chemical_potentials_from_elements_at_0_K_eV": {"Ta": -8.89}, "in_equilibrium_with": ["O₂ gas at 1000 K and 1 bar", "solid La₃TaO₇ from the Materials Project"]}, "opposite_growth": {"chemical_potentials_from_elements_at_0_K_eV": {"Ta": 0.0}, "in_equilibrium_with": ["elemental Ta"], "adds_to_formation_energy_eV": 8.89}, "unpaired_electrons": {"+3": null, "0": 1, "-1": 0, "-3": 0, "-5": 0}, "capture_of_a_carrier": {"charge_before": -1, "captures": "electron", "zero_phonon_line_eV": 2.73, "relaxation_energy_eV": null, "mean_phonon_energy_meV": null, "huang_rhys_factor": null, "classical_barrier_to_nonradiative_capture_eV": null, "emission_peak_if_radiative_eV": null, "emission_width_at_300_K_eV": null}}, "ground_state": {"method": "r²SCAN", "program": "our DFT code", "energy_above_hull_meV_per_atom": 0, "magnetic_order": "none"}, "notes_on_the_results": {"notes": ["Aligned by the mean electrostatic potential, HSE06's valence-band top lies 0.71 eV below r²SCAN's, and its conduction-band bottom 0.35 eV above r²SCAN's, whose gap is 3.97 eV with the supercell's settings. These values leave out spin–orbit coupling, which narrows the ground state's gap by 0.05 eV. Unless it is said below, a deep level stays put while those edges move, so its depth changes by that edge's shift.", "The level (+3/0) takes more than one electron at once (negative U), and there the charge +2 lies 0.02 eV higher and +1 lies 0.39 eV higher. The level (−1/−3) takes more than one electron at once (negative U), and there the charge −2 lies 0.20 eV higher. The level (−3/−5) takes more than one electron at once (negative U), and there the charge −4 lies 0.12 eV higher with its hole self-trapped (and its self-interaction taken out).", "At a charge of −5, its 6 nearest O (at first 1.92 to 2.04 Å away) move about 0.3 Å outwards. At a charge of −3, one O atom nearby moves 1.9 Å, and then has 1 O at 1.49 Å. At a charge of −1, one O atom nearby moves 1.6 Å, and then has 2 O at 1.45 to 1.47 Å. At a charge of 0, with one unpaired electron and 91% of the atoms' spin on three O, one O atom nearby moves 1.6 Å, and then has 2 O at 1.36 Å. At a charge of +3, with two unpaired electrons and 94% of the atoms' spin on six O, one O atom nearby moves 2.4 Å, into the empty site, and then has 1 O at 1.36 Å, while 2 other O atoms move 1.4 to 2.0 Å, and 6 atoms have between them formed 3 O–O bonds of 1.36 to 1.39 Å.", "At a charge of −1 the defect can capture an electron from the conduction-band bottom, which frees 2.73 eV. The energy that the atoms then give to phonons is uncertain, since before they move the captured carrier may lie partly in a band, so it isn't given, and nor is what follows from it. Any error in HSE06's gap passes into these energies. This capture is at the level (−1/−2), 2.30 eV above the valence-band top and 2.73 eV below the conduction-band bottom. That isn't among the levels above, since the state at a charge of −2 misses being stable by 0.20 eV where it comes nearest. In that state, with one unpaired electron and 91% of the atoms' spin on two O, one O atom nearby moves 1.1 Å, and then has 1 O at 1.34 Å, while 2 other O atoms move 0.6 Å.", "At a charge of −3 or above, the vacancy's holes can bond the anions around it in many ways. So further starting structures brought those anions together, or moved one towards the empty site. The most promising new structures, if any, were also relaxed in r²SCAN, and count where it finds them clearly lower. A still lower one isn't ruled out. The spin isn't settled, since with no unpaired electrons the charge of +3 lies only about 0.06 eV higher than with two. At a charge of −5 the correction for the cell's size is 2.6 eV. It takes the charge as a point, and hasn't been tested here at so high a charge, so what rests on that state is less sure than usual.", "Where this defect's charge is +3, +2 or −2, an atom has left its site, or a carrier lies some way off, so the defect has no clear centre. The size correction's point charge is then put at whichever of several places, among the defect's parts, makes the correction largest. One point charge describes so extended a defect only roughly, so those energies and their levels are less sure.", "With the Fermi level at the valence-band top, the formation energy is 14.52 eV at a charge of −4. By these runs that charge is never stable.", "O₂ is taken as no richer than at 1000 K and 1 bar, and all else is at 0 K. With the Fermi level less than 1.70 eV below the conduction-band bottom its energy is below zero, so it would form until it had pushed the Fermi level back.", "The size correction reaches 2.6 eV, so the energy at a charge of −5 is less sure. Each charge's spin was chosen at a k-point that splits degenerate levels, and in PBEsol unless another came close there, so a higher one may be the true one. Only the nearest neighbours are listed, so longer bonds may be left out. In such a compound of Ta, HSE06's gap may be too wide as well as too narrow, and the levels' depths err with it. The edges' error also passes into the formation energies of charged states, and of those with a shallow or localised carrier.", "At one or more charges, the potentials at the distant atoms, on which the correction for the supercell's size is aligned, disagree among themselves. So that correction is unusually uncertain there, and the values that it's likeliest to spoil aren't given."]}, "run_times": {"this_property": ["Our DFT code, r²SCAN single point (24 atoms, 32 k-points): 9 s on 4 vCPUs (AMD EPYC 9R45).", "Our DFT code, HSE06 single point with band energies (24 atoms, 18 k-points, bands at 5 k-points): 2.4 min on 16 vCPUs (AMD EPYC).", "Our DFT code, r²SCAN single point with band energies (24 atoms, 54 k-points, bands at 4 k-points): 18 s on 4 vCPUs (Intel Xeon Platinum 8488C).", "Our DFT code, r²SCAN DFPT Γ-point phonons, permittivity and Born charges with their ground state (24 atoms, 32 k-points, further k-points of its own for the field's response): 7.3 min on 4 vCPUs (Intel Xeon Platinum 8488C).", "Our DFT code, r²SCAN DFPT Γ-point phonons with their ground state (24 atoms, 120 k-points): 90 s on 16 vCPUs (AMD EPYC).", "pydefect, finite-size charge corrections, 108 runs: 2 to 3 s each on 4 vCPUs, summing to 4.1 min.", "Its runs, timed or not, include those on the perfect crystal, and any on an element, but not those behind its hull of competing phases."]}}